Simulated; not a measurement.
{"formula": "Ca5Zn3", "space_group": "I4/mcm", "property": "dilute substitutional solute", "of": {"solute": "Sn"}, "method": {"name": "r²SCAN supercell, relaxed in a fixed cell and corrected for its strain", "program": "dft", "known_error": "In pure non-magnetic metals, plain r²SCAN missed 22 measured heats of solution by 0.13 eV on average and up to 0.5, 32 changes of volume by 0.6 Å³ and up to 3.8, with transition metals' the worst, and 18 bindings with a vacancy by 0.07 eV and up to 0.2, and all three heats at saturation were 0.3 to 0.7 eV too high; no compound was checked; no magnet was checked in this functional."}, "notes": ["One atom of Sn took the place of one of Zn or Ca in a ferromagnetic supercell of 48 atoms that repeats every 9.5 Å, and the atoms were relaxed in the fixed cell. Each of four unlike sites was calculated.", "An element's sites are numbered in the order in which the structure lists them."], "caution": "The crystal's structure or ground state is in some doubt; see the notes after the results.", "values": {"replaces": "Zn", "site": ["Zn", "4a", 0, 0, 0.25], "heat_of_solution_from_its_element_eV": -2.25, "chemical_potential_of_the_replaced_atom_for_that_heat_from_its_element_eV": -0.51, "heat_of_solution_at_saturation_eV": 0.04, "change_of_volume_Å3_per_solute_atom": 3.3}, "structure": {"cell": {"a": 7.784, "c": 15.521}, "sites": [["Ca", "4c", 0, 0, 0], ["Ca", "16l", 0.1735, 0.6735, 0.1471], ["Zn", "4a", 0, 0, 0.25], ["Zn", "8h", 0.3868, 0.8868, 0]], "relaxed_in": "r²SCAN", "starting_structure": "a calculated one from the Materials Project"}, "ground_state": {"method": "r²SCAN", "program": "dft", "energy_above_hull_meV_per_atom": 0, "magnetic_order": "ferromagnetic"}, "notes_on_the_results": {"notes": ["Its heat of solution on Zn1 is −2.25 eV, counted from grey Sn (space group Fd-3m), so dissolving it gives off heat. That is for the growth of the host that favours the solute most, with a chemical potential, counted from the element at 0 K, of −0.51 eV for Zn, in equilibrium with elemental Ca. The heat would be −1.68 eV on Zn2, −0.92 eV on Ca1 and −0.40 eV on Ca2, in the growth that favours each. At saturation the heat on Zn1 is 0.04 eV, with chemical potentials, counted from the elements at 0 K, of −2.27 eV for Sn and −0.49 eV for Zn, in equilibrium with solid CaZn (structure by analogy) and solid Ca₂Sn from the Materials Project. That heat depends on how stable solid CaZn really is, for which only a predicted structure was used. The higher the heat at saturation, the less dissolves. r²SCAN puts grey tin about 0.1 eV too low beside the metal, which raises a heat that is counted from it.", "With the Sn on Zn1, relaxing moves the nearest atoms: 10 Ca by between 0.14 Å inwards and 0.06 Å outwards. The Sn stays on the site, and as nearest neighbours has 10 Ca at 3.31 to 3.74 Å. By the cell's stress and the host's bulk modulus, each atom of Sn would swell the crystal by 3.3 Å³, or 11% of a mean atom's volume. The Sn has next to no moment. It changes the crystal's net moment by −0.88 μB.", "On Zn2 the Sn would change the volume by +10.0 Å³, and has 1 Zn at 2.73 Å and 8 Ca at 3.15 to 3.24 Å. On Ca1 it would change the volume by −17.2 Å³, and has 4 Zn at 3.06 Å and 8 Ca at 3.46 to 3.48 Å.", "With the Sn on Ca2, a check fails. It changes the moments of atoms over 5.4 Å away by up to 0.3 μB, so the supercell has left the crystal's magnetic state. That bears only on a much dearer site's figure.", "No site between the atoms was calculated. Each cell was relaxed again after the Sn had been pushed 0.3 Å off its place, so that no symmetry could hold it. That gained no more than 0.02 eV. A lower form may still have been missed. Zero-point motion and the entropy of vibrations are left out.", "The remaining notes are on the crystal's structure and ground state.", "DFT often gives a metal weak moments that the real one lacks, so this one's may not be real."]}, "run_times": {"this_property": ["Choice of a supercell: 2 s on 16 vCPUs (AMD EPYC).", "r²SCAN single point, 7 runs (spin-polarised): from 9.2 min (16 atoms, 360 k-points) to 17 min (48 atoms, 120 k-points) on 16 vCPUs (AMD EPYC), summing to 91 min.", "r²SCAN relaxation in a fixed cell, 12 runs (48 atoms, 15 k-points, spin-polarised): from 3.0 min to 6.8 min (both of those: 6 steps) on 16 vCPUs (AMD EPYC), summing to 55 min.", "Together these used 39 vCPU-hours.", "Its runs, timed or not, include those on the perfect crystal, but not any shared ones behind its elements' energies and its competing phases."]}}